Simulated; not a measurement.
{"formula": "YScN2", "space_group": "R-3m", "property": "relaxed structure and formation energy", "method": {"name": "r²SCAN", "program": "dft", "known_error": "On compounds other than oxides and halides in our tests, it missed measured formation enthalpies by 0.06 eV per atom and volumes by 1.6% on average. Its competing phases and elements may have used any of our builds. Put on one zero, their energies agreed within 0.13 meV per atom in nine of ten, but about one magnetic run in fifty ended in another state."}, "notes": ["A learned potential took the relaxation's first steps, and DFT finished it. No distortion of lower symmetry was looked for, except any that an order of spins or orbitals brings, so the crystal may be unstable against one.", "The hull is built from a list of measured and predicted phases of these elements, in the same method. Most of those were relaxed by a learned potential and then loosely by DFT, which in a few left the potential's cell as it was.", "In our tests the cohesive energies of 22 transition metals missed by 0.4 eV per atom on average, and a compound carries its elements' errors in proportion.", "The formation energy is relative to hcp Y (ferromagnetic in r²SCAN, unlike the real metal; the moments lower that metal by about 40 meV per Y atom), hcp Sc (ferromagnetic in r²SCAN, unlike the real metal; the moments lower that metal by about 40 meV per Sc atom) and N₂ molecules.", "Our list of phases has no other structure of this formula, so none was compared.", "The relaxed crystal is itself among the listed phases, one from the Materials Project."], "caution": "Some of these results are doubtful; see the notes after them.", "values": {"formation_energy_eV_per_atom": -2.011, "energy_above_hull_meV_per_atom": 59, "cohesive_energy_eV_per_atom": 6.44, "band_gap_eV": 0.41, "gap_is_direct": false, "least_direct_gap_eV": 1.07, "density_g_per_cm3": 5.17, "volume_Å3_per_atom": 13.0, "magnetic_order": "none", "dimensions_of_bonding": 3, "is_polar": false, "nearest_neighbours_Å": {"Sc–N": 2.31, "Y–N": 2.4}, "neighbours": {"Y": "6 N at 2.40 Å, 6 Sc at 3.33 Å and 6 Y at 3.33 Å [YN₆ octahedron]", "Sc": "6 N at 2.31 Å, 6 Y at 3.33 Å and 6 Sc at 3.33 Å [ScN₆ octahedron]", "N": "3 Sc at 2.31 Å and 3 Y at 2.40 Å"}, "lowest_mixture_of_other_formulas": [{"formula": "ScN", "space_group": "Fm-3m", "share_of_atoms": 0.5, "formation_energy_eV_per_atom": -2.18, "structure_is_from": "the Materials Project"}, {"formula": "YN", "space_group": "Fm-3m", "share_of_atoms": 0.5, "formation_energy_eV_per_atom": -1.959, "structure_is_from": "the Materials Project"}], "energy_above_that_mixture_meV_per_atom": 59}, "structure": {"cell": {"a": 3.326, "c": 16.288}, "sites": [["Y", "3a", 0, 0, 0], ["Sc", "3b", 0, 0, 0.5], ["N", "6c", 0, 0, 0.2452]], "relaxed_in": "r²SCAN", "before_relaxation": {"source": "a calculated one from the Materials Project", "space_group": "R-3m", "cell": {"a": 3.344, "c": 16.343}, "sites": [["Y", "3a", 0, 0, 0], ["Sc", "3b", 0, 0, 0.5], ["N", "6c", 0, 0, 0.245]]}}, "notes_on_the_results": {"notes": ["With a gap as narrow as this crystal's, r²SCAN can put the wrong valley lowest, as it does in Ge.", "Through its 6 N, Y shares edges with 6 Y and 6 Sc, and corners with 6 Sc. Through its 6 N, Sc shares edges with 6 Y and 6 Sc, and corners with 6 Y.", "No moments survive from a start with parallel spins.", "The band gap is indirect, from Γ to the zone-boundary point k = (0, 0.5, 1). The least direct gap lies at the zone-boundary point k = (0, 0.5, 1). Here k is in the reciprocal axes of the conventional cell.", "In r²SCAN, a gap as narrow as this crystal's is often half the real one, or less."]}, "run_times": {"relaxation_and_ground_state": ["The learned potential PET-MAD, first guess at the structure, which DFT may not use (4 atoms): 13 s on 4 vCPUs (AMD EPYC).", "r²SCAN single point, 2 runs (4 atoms): 4 s (196 k-points, spin-polarised) and 6 s (864 k-points) on 4 vCPUs (AMD EPYC).", "r²SCAN relaxation (4 atoms, 432 k-points, 5 steps): 6 s on 4 vCPUs (AMD EPYC).", "r²SCAN single point with band energies, 2 runs (4 atoms, 500 k-points): 5 s (bands at 8 k-points) and 6 s (bands at 213 k-points) on 4 vCPUs (AMD EPYC).", "Together these used 2.7 vCPU-minutes."]}}